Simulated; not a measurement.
{"reaction": "BCl2(NHEt) → BCl2(NH2) + C2H4", "what": "Loss of an alkene from NHEt in dichloro(ethylamino)borane, in the gas", "ligands": {"NHEt": "ethylamido", "NH2": "amido"}, "about": "Each species is calculated as one uncharged molecule in vacuum, in its lowest form found, whatever its form in a real solid, liquid or vapour. Molecules are chosen to fill series, and some have never been made.", "series": ["Loss of an alkene from NHEt in MCl2(NHEt), in the gas", "Loss of an alkene from X in BCl2X, in the gas"], "method": {"program": "The DFT code, in Gaussian basis sets, with all electrons and scalar relativity (X2C).", "structures": "Shapes, conformers and spins were searched with the learned potential OrbMol-v2. The lowest few of each spin were then relaxed in PBE0-D3(BJ), which also gave the harmonic vibrations. That used x2c-TZVPPall on C and H, and the energies' basis on other atoms.", "energies": "Single points on those structures, each with a search for lower electronic states, in x2c-TZVPPall (quadruple zeta from K on) with added diffuse functions, and with no counterpoise correction. Open shells are unrestricted, and so is a singlet where that lowers it. Each species has the spin that is lowest in ωB97M-V, which is the main method. ωB97M(2) is a double hybrid.", "CCSD(T)": "On restricted Hartree–Fock orbitals, in x2c-TZVPPall, plus MP2's change on going to x2c-QZVPPall with added diffuse functions. Hf to Hg instead have cc-pwCVTZ-PP and cc-pwCVQZ-PP, with core potentials. The valence is correlated, with any shells just under it, and the rest is frozen. It isn't extrapolated to a complete basis.", "thermal_terms": "An ideal gas at 1 bar, of rigid rotors with PBE0-D3(BJ)'s unscaled harmonic vibrations. The entropy of modes under about 100 cm⁻¹ is damped by Grimme's formula. Only one conformer counts, so entropies and free energies of floppy molecules are rough. All the methods share these terms, and the spin–orbit shift.", "charges_and_bond_orders": "Intrinsic charges and spin populations come from the DFT code's own form of intrinsic atomic orbitals, and bond orders are Wiberg–Mayer indices in similar orbitals.", "spin_orbit_coupling": "Only degenerate radicals' first-order lowering is counted, from their PBE0 orbitals, or for a free atom from the DFT code's built-in PBE atom."}, "check_against_measurements": "This kind of step is unchecked, as the check had no such case. On 16 measured enthalpies of reductive elimination (of H2, CH4, SiH4 or a halogen, mostly from groups 13 and 14), ωB97M-V is off by a mean of 11 kJ/mol (3.7%), and passes the marks that were set beforehand.", "check_of_the_search": "Of 139 random reactions that were searched again, with 2.5 times the effort and other random starts, 0 of 263 species and 2 of 32 saddles came out over 4 kJ/mol lower. The largest fall in a barrier was 41 kJ/mol (13%). The reaction enthalpies moved by a mean of 0.1 kJ/mol (0.04%). That leaves out 1 whose repeat hadn't ended.", "products_less_reactants": {"enthalpy_at_298_K_kJ_per_mol": {"ωB97M-V": 74.6, "PBE0-D3(BJ)": 89.3, "r²SCAN-D4": 79.2, "ωB97M(2)": 77.5, "CCSD(T)": 72.5}, "agreement": "The 5 values agree on its sign. They span 17 kJ/mol, or 23% of ωB97M-V's.", "its_parts_kJ_per_mol": {"ωB97M-V electronic energy": 86.8, "spin–orbit shift": 0.0, "PBE0-D3(BJ) zero-point energy": -15.3, "heating to 298 K": 3.1}, "PBE0-D3(BJ)_entropy_at_298_K_J_per_mol_K": 147, "ωB97M-V_Gibbs_energy_at_1_bar_kJ_per_mol": {"298 K": 31, "500 K": -1, "700 K": -32}, "D3(BJ)_dispersion's_part_of_PBE0's_value_kJ_per_mol": 8.6}, "barrier": {"path": "One step, in the reactant's spin, in which a hydrogen moves from the alkyl group's second carbon to the ligand's donor atom, whose bond to that group breaks. No other mechanism was searched, and one may be faster.", "search": "It's the lowest found in 24 tries with the learned potential OrbMol-v2, refined in PBE0-D3(BJ). It was followed downhill to both sides in PBE0-D3(BJ) too.", "check_against_measurements": "This kind of step is unchecked, as the check had no such case. A check on 9 measured activation energies (of β-hydride elimination from alkyls of B, Al and Ga, and of the decay of SiH4, Si2H6 and GeH4) missed its marks, as only 5 gave a saddle in PBE0. With ωB97M-V added for such saddles, 9 of the same cases give one, and ωB97M-V is off by a mean of 10 kJ/mol (6.3%), and most on Si2H6, whose saddle lies under its products. Its changes between like molecules are 83% off, and too few are clear for a verdict.", "from_the_separate_reactants_to_the_saddle_without_tunnelling": {"enthalpy_at_298_K_kJ_per_mol": {"ωB97M-V": 343.3, "PBE0-D3(BJ)": 338.5, "r²SCAN-D4": 321.7, "ωB97M(2)": 348.7, "CCSD(T)": 348.9}, "agreement": "The 5 values agree on its sign. They span 27 kJ/mol, or 8% of ωB97M-V's.", "its_parts_kJ_per_mol": {"ωB97M-V electronic energy": 367.5, "spin–orbit shift": 0.0, "PBE0-D3(BJ) zero-point energy": -25.0, "heating to 298 K": 0.9}, "PBE0-D3(BJ)_entropy_at_298_K_J_per_mol_K": 5, "ωB97M-V_Gibbs_energy_at_1_bar_kJ_per_mol": {"298 K": 342, "500 K": 341, "700 K": 340}, "D3(BJ)_dispersion's_part_of_PBE0's_value_kJ_per_mol": -1.2}, "saddle_in_PBE0-D3(BJ)": {"imaginary_wavenumber_cm⁻¹": 1954, "breaking": [{"bond": "C–H", "length_Å": 1.316, "order": 0.42}, {"bond": "N–C", "length_Å": 2.137, "order": 0.32}], "forming": [{"bond": "N–H", "length_Å": 1.49, "order": 0.25}], "moving_hydrogen's_intrinsic_charge_e": 0.34, "centre's_intrinsic_charge_e": 0.24, "atoms_Å": "B 0.000 0.000 0.000; Cl 1.035 -0.977 1.080; Cl -1.566 0.500 0.671; C 3.026 0.013 -1.928; C 1.972 -0.864 -2.183; N 0.453 0.329 -1.267; H 3.679 -0.184 -1.088; H 1.915 0.543 -1.461; H 3.398 0.642 -2.725; H 1.455 -0.865 -3.133; H 1.748 -1.684 -1.515; H -0.208 0.827 -1.851"}}, "rates": {"method": "Transition-state theory for this one path, with no tunnelling or recrossing. It's capped where the step or its reverse would outrun the collisions of hard spheres 5 Å across. It's the forward rate alone, in the high-pressure limit, so a small molecule at a reactor's pressure can be far slower, and a surface far faster. The rates aren't checked against measurements, and an error of 10 kJ/mol changes one 8-fold at 300 °C. The methods share their entropies, whose error can be tenfold too, and isn't in the spread.", "200 °C": {"log10_of_the_rate_per_s": {"ωB97M-V": -24.7, "PBE0-D3(BJ)": -24.1, "r²SCAN-D4": -22.3, "ωB97M(2)": -25.3, "CCSD(T)": -25.3}, "spread_across_methods_in_powers_of_ten": 3.0, "in_ωB97M-V": {"set_by": "the saddle", "ΔH_kJ_per_mol": 345, "log10_of_the_prefactor_of_exp(−ΔH/RT)_per_s": 13.4}}, "300 °C": {"log10_of_the_rate_per_s": {"ωB97M-V": -18.0, "PBE0-D3(BJ)": -17.5, "r²SCAN-D4": -16.0, "ωB97M(2)": -18.4, "CCSD(T)": -18.5}, "spread_across_methods_in_powers_of_ten": 2.5, "in_ωB97M-V": {"set_by": "the saddle", "ΔH_kJ_per_mol": 345, "log10_of_the_prefactor_of_exp(−ΔH/RT)_per_s": 13.5}}, "400 °C": {"log10_of_the_rate_per_s": {"ωB97M-V": -13.2, "PBE0-D3(BJ)": -12.8, "r²SCAN-D4": -11.5, "ωB97M(2)": -13.6, "CCSD(T)": -13.6}, "spread_across_methods_in_powers_of_ten": 2.1, "in_ωB97M-V": {"set_by": "the saddle", "ΔH_kJ_per_mol": 346, "log10_of_the_prefactor_of_exp(−ΔH/RT)_per_s": 13.6}}}, "species": [{"species": "BCl2(NHEt)", "name": "dichloro(ethylamino)borane", "formula": "C2H6BCl2N", "spin": "singlet", "starts_relaxed": {"by the learned potential": 32, "by DFT, until clearly higher": 2}, "in_PBE0-D3(BJ)": {"bonds_to_the_centre": [{"ligand": "Cl", "count": 2, "distances_Å": {"B–Cl": 1.763}, "bond_order": 1.11, "relaxed_force_constant_N_per_m": 330, "ligand's_intrinsic_charge_e": -0.12}, {"ligand": "NHEt", "count": 1, "distances_Å": {"B–N": 1.383}, "bond_order": 1.34, "relaxed_force_constant_N_per_m": 687, "ligand's_intrinsic_charge_e": 0.01}], "angles_degrees": {"Cl–B–Cl": [119], "Cl–B–N": [119, 122]}, "centre's_charge_e": {"intrinsic": 0.23, "Bader": 2.13}, "dipole_moment_D": 3.13, "highest_filled_level_eV": -7.92, "orbital_gap_eV": 7.56, "zero_point_energy_kJ_per_mol": 239.0, "entropy_at_298_K_J_per_mol_K": 366, "strongest_harmonic_infrared_bands_[cm⁻¹,km/mol]": [[652, 77], [946, 206], [1168, 74], [1327, 128], [1549, 288]], "atoms_Å": "B 0.000 0.000 0.000; Cl 0.650 -1.363 0.911; Cl -1.337 0.923 0.694; C 2.818 0.673 -2.037; C 1.607 -0.238 -1.964; N 0.507 0.360 -1.235; H 3.192 0.897 -1.037; H 2.572 1.618 -2.527; H 3.620 0.199 -2.608; H 1.268 -0.496 -2.971; H 1.866 -1.172 -1.467; H 0.093 1.163 -1.681"}}, {"species": "BCl2(NH2)", "name": "aminodichloroborane", "formula": "H2BCl2N", "spin": "singlet", "starts_relaxed": {"by the learned potential": 24, "by DFT, until clearly higher": 3}, "in_PBE0-D3(BJ)": {"bonds_to_the_centre": [{"ligand": "Cl", "count": 2, "distances_Å": {"B–Cl": 1.761}, "bond_order": 1.12, "relaxed_force_constant_N_per_m": 336, "ligand's_intrinsic_charge_e": -0.12}, {"ligand": "NH2", "count": 1, "distances_Å": {"B–N": 1.384}, "bond_order": 1.33, "relaxed_force_constant_N_per_m": 688, "ligand's_intrinsic_charge_e": -0.03}], "angles_degrees": {"Cl–B–Cl": [119], "Cl–B–N": [120]}, "centre's_charge_e": {"intrinsic": 0.26, "Bader": 2.15}, "dipole_moment_D": 2.74, "highest_filled_level_eV": -8.61, "orbital_gap_eV": 8.22, "zero_point_energy_kJ_per_mol": 89.5, "entropy_at_298_K_J_per_mol_K": 294, "strongest_harmonic_infrared_bands_[cm⁻¹,km/mol]": [[537, 126], [790, 78], [1090, 300], [1365, 160], [1622, 192]], "atoms_Å": "B 0.000 0.000 0.000; Cl -0.053 0.321 -1.731; Cl 0.436 1.297 1.108; N -0.299 -1.261 0.485; H -0.278 -1.478 1.466; H -0.551 -2.023 -0.118"}}, {"species": "C2H4", "name": "ethylene", "formula": "C2H4", "smiles": "C=C", "spin": "singlet"}], "run_times": ["search over shapes, conformers and spins, with the learned potential OrbMol-v2, 3 runs (6 to 12 atoms): 14 to 96 s each on 4 vCPUs (AMD EPYC).", "PBE0-D3(BJ) relaxations and vibrations, in the DFT code, 3 runs (6 to 12 atoms): 10 to 149 s each on 4 vCPUs (AMD EPYC).", "single points in four functionals, with PBE0's charges and bond orders, in the DFT code, 4 runs (6 to 12 atoms): 17 to 99 s each on 4 vCPUs (AMD EPYC).", "CCSD(T) in a triple-zeta basis, and MP2 in a quadruple-zeta one, in the DFT code, 2 runs (12 atoms): 50 to 52 s each on 16 vCPUs (AMD EPYC, Intel Xeon).", "CCSD(T) in a triple-zeta basis, and MP2 in a quadruple-zeta one, in the DFT code (6 atoms): 7 s on 8 vCPUs (AMD EPYC).", "CCSD(T) in a triple-zeta basis, and MP2 in a quadruple-zeta one, in the DFT code (6 atoms): 5 s on 4 vCPUs (AMD EPYC).", "search for the saddle point, with the learned potential OrbMol-v2 (12 atoms): 169 s on 4 vCPUs (AMD EPYC).", "PBE0-D3(BJ) saddle search and vibrations, in the DFT code (12 atoms): 324 s on 4 vCPUs (AMD EPYC)."]}